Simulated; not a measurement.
{"formula": "ZnInGaBr4", "space_group": "P2_1/m", "property": "electric field gradients and quadrupole couplings", "method": {"name": "r²SCAN+rVV10", "program": "dft", "known_error": "In our tests on 74 crystals, 83 quadrupole couplings of various elements lay typically 10% from the measured ones, and within 25% four times in five, though small ones can be far off."}, "notes": ["The gradients are for atoms at rest. Vzz is the tensor's principal value of largest size. A coupling is the size of eQVzz/h, for the isotope's tabulated quadrupole moment Q (Stone, IAEA, INDC(NDS)-0833, 2021). A site's number counts its element's sites in the structure's order.", "Spin–orbit coupling is left out, which can move the gradients at and beside In. In our tests it moved some heavy elements' by next to nothing, and Bi's in Bi₂Se₃ by over half.", "The remaining notes are on the crystal's structure and ground state.", "The gap of a halide in r²SCAN+rVV10 is typically 25 to 35% too narrow, by our tests."], "structure": {"cell": {"a": 6.903, "b": 7.276, "c": 8.977, "beta": 108.84}, "sites": [["Zn", "2e", 0.2109, 0.25, 0.3015], ["In", "2e", 0.7439, 0.25, 0.9299], ["Ga", "2e", 0.7703, 0.25, 0.4479], ["Br", "2e", 0.4248, 0.25, 0.1379], ["Br", "2e", 0.4132, 0.25, 0.5744], ["Br", "4f", -0.0183, 0.5085, 0.2399]], "relaxed_in": "r²SCAN+rVV10", "starting_structure": "a calculated one from the Alexandria database"}, "values": {"sites": {"Zn": {"Vzz_1e21_V_per_m2": -0.59, "asymmetry": 0.77, "isotope": "67Zn", "quadrupole_coupling_size_MHz": 1.74, "highest_NQR_line_MHz": 0.478}, "In": {"Vzz_1e21_V_per_m2": -2.09, "asymmetry": 0.03, "isotope": "115In", "quadrupole_coupling_size_MHz": 39.1, "highest_NQR_line_MHz": 6.51}, "Ga": {"Vzz_1e21_V_per_m2": 2.67, "asymmetry": 0.13, "isotope": "69Ga", "quadrupole_coupling_size_MHz": 11.0, "highest_NQR_line_MHz": 5.53}, "Br1": {"Vzz_1e21_V_per_m2": 21.0, "asymmetry": 0.27, "Vzz_axis": "towards a neighbouring Zn", "isotope": "79Br", "quadrupole_coupling_size_MHz": 157, "highest_NQR_line_MHz": 79.2}, "Br2": {"Vzz_1e21_V_per_m2": 21.6, "asymmetry": 0.38, "Vzz_axis": "towards a neighbouring Zn", "isotope": "79Br", "quadrupole_coupling_size_MHz": 161, "highest_NQR_line_MHz": 82.4}, "Br3": {"Vzz_1e21_V_per_m2": 13.4, "asymmetry": 0.09, "Vzz_axis": "towards a neighbouring Zn", "isotope": "79Br", "quadrupole_coupling_size_MHz": 100, "highest_NQR_line_MHz": 50.1}}}, "ground_state": {"method": "r²SCAN+rVV10", "program": "dft", "energy_above_hull_meV_per_atom": 63, "magnetic_order": "none"}, "notes_on_the_results": {"notes": ["By Löwdin's projections, Br1's p orbital along the axis of Vzz holds 1.74 electrons, and the two across it 1.86 each on average; Br2's p orbital along the axis of Vzz holds 1.74 electrons, and the two across it 1.87 each on average; Br3's p orbital along the axis of Vzz holds 1.79 electrons, and the two across it 1.82 each on average. These counts move charge from anions to cations, so they compare only between sites with like neighbours, and to about 0.03 electron. In our tests an imbalance of under 0.2 electron followed the gradient poorly."]}, "run_times": {"this_property": ["r²SCAN+rVV10 single point with electric field gradients (14 atoms, 96 k-points): 19 s on 16 vCPUs (Intel Xeon).", "r²SCAN+rVV10 single point (14 atoms, 96 k-points): 22 s on 16 vCPUs (Intel Xeon).", "Together these used 11 vCPU-minutes."]}}